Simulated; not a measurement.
{"formula": "YMgIr4", "space_group": "F-43m", "property": "plasma frequency and Fermi velocity", "method": {"name": "r²SCAN", "program": "The DFT code and BoltzTraP2 26.3.1", "known_error": "In our tests on 28 metals, its plasma frequencies missed the measured ones by 13% in the median and were mostly too high, most of all in the magnets Fe and FeSn, at 1.7 and 2.6 times the measured."}, "notes": ["BoltzTraP2 interpolated the bands from 73 irreducible k-points. The sums over the Fermi surface are at 300 K, without spin–orbit coupling. The plasma frequency is Drude's, unscreened. All electrons are taken to have one mean free path λ, which isn't calculated. Correlations that make electrons heavier are left out."], "structure": {"cell": {"a": 7.435}, "sites": [["Y", "4a", 0, 0, 0], ["Mg", "4c", 0.25, 0.25, 0.25], ["Ir", "16e", 0.6246, 0.6246, 0.6246]], "relaxed_in": "r²SCAN", "starting_structure": "a calculated one from the Alexandria database"}, "values": {"plasma_frequency_eV": 3.49, "rms_fermi_velocity_1e5_m_per_s": 3.12, "resistivity_times_mean_free_path_1e-16_ohm_m2": 13.4}, "ground_state": {"method": "r²SCAN", "program": "dft", "energy_above_hull_meV_per_atom": 16, "magnetic_order": "none"}, "notes_on_the_results": {"notes": ["On their own k-mesh, these sums have 0.82 states per eV and atom at the Fermi level."]}, "run_times": {"this_property": ["r²SCAN single point with band energies, 3 runs (6 atoms, 432 k-points): from 8 s (bands at 35 k-points) to 35 s (bands at 320 k-points) on 4 vCPUs (AMD EPYC), summing to 52 s.", "BoltzTraP2, band interpolation and Boltzmann transport, 2 runs (6 atoms, 7 bands): 4 s (73 irreducible k-points) and 5 s (35 irreducible k-points) on 4 vCPUs (Intel Xeon).", "Together these used 4.1 vCPU-minutes."]}}